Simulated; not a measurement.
{"fragment": "CH3I", "formula": "CH3I", "face": "CoAl(110)", "about": "Part of a network of reactions for the thermal atomic layer deposition of CoAl on itself. The slab was cut from the crystal at rev-vdW-DF2's lattice (a = 2.839 Å), and is 6.2 Å thick, with its lowest 50% of atoms held and Al and Co outermost. It's the face that NiAl and RhAl have lowest in rev-vdW-DF2, and its surface energy is 5% above that of CoAl's own lowest, (210), at the middle of the film's range of chemical potentials. In rev-vdW-DF2's tests of this slab with Cl, CO and an adatom, a finer k-mesh than the energies' moved an energy of adsorption by up to 0.02 eV (0.8%), a wider cell (where the site was the same) by 0.006 eV (0.3%), and more held layers by 0.04 eV (1.9%), where the percentages are of those energies' mean size. The clean slab has no moment in rev-vdW-DF2, but r²SCAN+rVV10 has a magnetic state that is 41 meV an atom lower, which isn't used.", "method": "Plane-wave PAW DFT. rev-vdW-DF2 made the structures and vibrations, from starts that learned potentials proposed, and r²SCAN+rVV10, optB88-vdW and RPBE are single points on those structures. optB88-vdW is close kin to rev-vdW-DF2, so their agreement shows little, and RPBE has no dispersion, so it binds large fragments too weakly. A star marks what is adsorbed. Each fragment is alone in its cell on a clean face, where a film that grows is crowded and rough. Energies are electronic, with no zero-point energy unless they say so. The slab is Al32Co32, with its lowest 32 atoms held, in a cell of 0.91 nm² by 25 Å, with a dipole correction. Its k-mesh is 2×2 shifted for structures and 3×3 shifted for energies, which are extrapolated from a Gaussian smearing of 0.2 eV. Each energy had a search for lower electronic states. rev-vdW-DF2's also tested for a magnet, and the other methods have spin only where it found one. Free molecules and solids were relaxed in rev-vdW-DF2 too, in cells and meshes of their own, and each method has one cutoff for them and the slab. Atoms count as bonded within 1.22 times the sum of their covalent radii plus 0.1 Å, and hollows of different stacking aren't told apart. Wavenumbers are with the slab held still, so by the reduced mass the stretch of a bond to one of its atoms is too low, by up to about half where that atom is much the lighter.", "search": "The learned potential PET-MAD relaxed 40 starts, which were made by docking it at random sites. It then tried 16 changes to the lowest. Another learned potential relaxed 96 more starts. DFT relaxed 5 of the proposed structures.", "known_errors": ["Against 9 binding energies of H, O and small molecules on Ru, Rh and Ir, derived from measurements, the mean absolute error was 0.33 eV (29% of the mean size) in rev-vdW-DF2, 0.49 (43%) in r²SCAN+rVV10, 0.33 (29%) in optB88-vdW and 0.29 (25%) in RPBE. In rev-vdW-DF2, all of them were too strong. RPBE's error is mostly that of NH₃ and two alkanes, which it binds too weakly or not at all. In rev-vdW-DF2, 7 differences between them of over 0.2 eV (0.61 on average) were 25% off, and 100% had the right sign. So rev-vdW-DF2 missed our pass mark (0.2 eV and 25%, with differences under 50% off and 85% right in sign). Trends between faces are barely tested. No measured case had a halogen, a precursor or a large ligand, or was on Mo or a compound.", "A random 75 early fragments were searched again, about three times as hard and from another seed. In rev-vdW-DF2 that found a state over 0.1 eV lower (3% of a mean formation energy) in 6 of them, by at most 0.8 eV. The larger ones among them had had about 50 to 65 starts on PET-MAD, where later ones have 112."], "adsorption_energy_eV": {"reaction": "CH3I(g) → CH3I*", "rev-vdW-DF2": -1.02, "r²SCAN+rVV10": -1.24, "optB88-vdW": -0.95, "RPBE": -0.29, "range": "0.95 eV, 109% of their mean size (0.29 eV without RPBE)", "signs": "agree"}, "formation_energy_eV": {"reaction": "CH4(g) + HI(g) → CH3I* + H2(g)", "rev-vdW-DF2": -0.37, "r²SCAN+rVV10": -0.51, "optB88-vdW": -0.32, "RPBE": 0.44, "range": "0.95 eV, 232% of their mean size (0.19 eV without RPBE)", "signs": "differ, but only by RPBE's"}, "desorption": {"about": "Whole, by detailed balance with an ideal gas, assuming that every collision sticks with no barrier, on 15 sites a nm². It may react sooner. The adsorbate's atoms vibrate harmonically on a rigid slab, with imaginary modes and those under 50 cm⁻¹ raised to that, which understates the entropy of what is loosely bound.", "°C": [200, 300, 400], "rev-vdW-DF2_zero_point_change_on_adsorbing_eV": 0.0, "free_energy_of_adsorption_at_10_Pa_eV": {"rev-vdW-DF2": [0.12, 0.34, 0.57], "r²SCAN+rVV10": [-0.1, 0.13, 0.35], "optB88-vdW": [0.19, 0.41, 0.64], "RPBE": [0.85, 1.08, 1.3]}, "log10_rate_constant_per_s": {"rev-vdW-DF2": [5.1, 6.8, 8.0], "r²SCAN+rVV10": [2.8, 4.9, 6.4], "optB88-vdW": [5.8, 7.4, 8.5], "RPBE": [12.9, 13.3, 13.5], "range": [10.1, 8.4, 7.1], "range_without_RPBE": [3.0, 2.5, 2.1]}}, "in_rev-vdW-DF2": {"bonded": "I to 2 Al and 2 Co", "bonds_to_the_slab_Å": {"I5–Co(s)": [2.58, 2.58], "I5–Al(s)": [3.07, 3.13]}, "own_bonds_Å": {"C1–H2": 1.09, "C1–H3": 1.09, "C1–H4": 1.09, "C1–I5": 2.24}, "bader_charge_e": 0.01, "bader_charges_e": {"C1": -0.2, "H2": 0.04, "H3": 0.06, "H4": 0.06, "I5": 0.05}, "work_function_eV": {"clean": 5.0, "with_it": 4.03}, "d_band_centre_of_the_bonded_atoms_when_clean_eV": -0.72, "largest_move_of_a_slab_atom_Å": 0.19, "wavenumbers_cm-1": "51 62 69 96 108 147 388 789 791 1157 1382 1389 2969 3094 3099", "poses_and_their_eV_above_it_on_the_structures_mesh": [["I to 2 Al and 2 Co", 0.0], ["I to 1 Co", 0.02]], "structure_Å": "C1 0.00 0.00 3.24; H2 -0.22 0.20 4.29; H3 0.96 0.42 2.91; H4 -0.11 -1.05 2.97; I5 -1.59 1.11 2.11; Al(s) -3.30 2.32 -0.13; Al(s) 0.18 -0.14 -0.15; Co(s) -0.79 2.18 -0.09; Co(s) -2.34 -0.01 -0.09"}, "run_times": ["a search for a fragment's poses with the learned potential PET-MAD (69 atoms): 207 s on 16 vCPUs (AMD EPYC).", "relaxations with a learned potential, and not DFT (69 atoms): 16 s on one shared H100.", "rev-vdW-DF2 relaxation of a slab, 6 runs (64 to 69 atoms): 17 to 175 s each on 16 vCPUs (AMD EPYC).", "rev-vdW-DF2 single point on a slab, with a search for lower electronic states, 4 runs (64 to 69 atoms): 11 to 380 s each on 16 vCPUs (AMD EPYC).", "r²SCAN+rVV10 single point on a slab, with a search for lower electronic states, 2 runs (64 to 69 atoms): 66 to 143 s each on 16 vCPUs (AMD EPYC).", "optB88-vdW single point on a slab, with a search for lower electronic states, 2 runs (64 to 69 atoms): 23 to 52 s each on 16 vCPUs (AMD EPYC).", "RPBE single point on a slab, with a search for lower electronic states, 2 runs (64 to 69 atoms): 18 to 39 s each on 16 vCPUs (AMD EPYC).", "rev-vdW-DF2 force constants of an adsorbate by finite differences in the DFT code (69 atoms): 553 s on 16 vCPUs (AMD EPYC)."]}